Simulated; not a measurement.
{"formula": "TbB3O6", "space_group": "Pbcn", "property": "elastic stiffness", "method": {"name": "r²SCAN, from the stresses under small strains with the atoms relaxed, at 0 K", "program": "our DFT code", "known_error": "In our tests of r²SCAN on semiconductors and insulators without moments, the bulk modulus was typically 6% from the measured one (167 crystals), and the shear modulus 4%, mostly too high (57)."}, "notes": ["The remaining notes are on the crystal's structure and ground state.", "A real form can lie above another if it is made at high pressure or temperature. DFT can also misrank two forms, as r²SCAN puts rutile above anatase, and hcp Co above bcc.", "Tb is calculated as trivalent, with its 4f electrons held in the core, so their moment and levels are left out. Its PAW file is pslibrary's, regenerated with an added f projector that was set by agreement with VASP.", "Tb's filled 4f level can really lie above the anions' bands, and narrow the gap greatly.", "The gap in r²SCAN is usually too narrow, unless a real 4f level lies inside it."], "caution": "Some of these results are doubtful; see the notes after them.", "values": {"bulk_modulus_GPa": null, "shear_modulus_GPa": null, "young_modulus_GPa": null, "poisson_ratio": null, "elastically_stable": null, "elastic_constants_GPa": null, "density_g_per_cm3": 4.88}, "structure": {"cell": {"a": 8.268, "b": 6.089, "c": 7.761}, "sites": [["Tb", "4c", 0, 0.0091, 0.25], ["B", "4c", 0, 0.5118, 0.25], ["B", "8d", 0.1841, 0.3829, 0.5061], ["O", "8d", 0.0811, 0.3586, 0.3663], ["O", "8d", 0.1162, 0.3398, 0.6679], ["O", "8d", 0.1607, 0.0605, 0.9933]], "relaxed_in": "r²SCAN", "starting_structure": "a calculated one from the Materials Project"}, "ground_state": {"method": "r²SCAN", "program": "our DFT code", "energy_above_hull_meV_per_atom": 26, "magnetic_order_without_4f_moments": "none"}, "notes_on_the_results": {"notes": ["A strain of about 1% moves atoms by up to 0.16 Å, too far for the stresses to be taken as linear in it, so there are no reliable elastic constants. The crystal is very soft along that motion, or unstable. Atoms of the site Tb move furthest, one of them roughly along a, under the strain ε₁ = −1%, ε₄ = −1.5% (x along a and y in the plane of a and b).", "A linear fit to the stresses all the same gives, in GPa, C₁₁ = 139, C₁₂ = 70.3, C₁₃ = 78.5, C₂₂ = 218, C₂₃ = 64.9, C₃₃ = 320, C₄₄ = 21.3, C₅₅ = 132, C₆₆ = 33.2 (atoms relaxed under strains of about 1%, x along a and y in the plane of a and b). Hill's mean of those gives a bulk modulus of 117 GPa and a shear modulus of 55.6 GPa. These numbers may be far off, and don't count as results.", "The remaining notes are on the crystal's structure and ground state.", "The crystal lies 26 meV per atom above another structure of this formula, one from the Materials Project in space group Pnma."]}, "run_times": {"this_property": ["Our DFT code, r²SCAN relaxation in a fixed cell for the elastic constants, 6 runs (40 atoms, 48 k-points): from 16 s (5 steps) to 75 s (6 steps) on 16 vCPUs, summing to 3.9 min."]}}